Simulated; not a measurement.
{"formula": "La2Mg3Ag4", "space_group": "Cmce", "property": "relaxed structure and formation energy", "method": {"name": "r²SCAN", "program": "dft", "known_error": "On alloys and other crystals with few anions or none in our tests, it missed measured formation enthalpies by 0.05 eV per atom and volumes by 1.5% on average. Its competing phases and elements may have used any of our builds. Put on one zero, their energies agreed within 0.13 meV per atom in nine of ten, but about one magnetic run in fifty ended in another state."}, "notes": ["A learned potential took the relaxation's first steps, and DFT finished it. No distortion of lower symmetry was looked for, except any that an order of spins or orbitals brings, so the crystal may be unstable against one.", "The hull is built from a list of measured and predicted phases of these elements, in the same method. Most of those were relaxed by a learned potential and then loosely by DFT, which in a few left the potential's cell as it was.", "In our tests the cohesive energies of 22 transition metals missed by 0.4 eV per atom on average, and a compound carries its elements' errors in proportion.", "The states at the Fermi level are averaged over about 0.1 eV.", "A label such as Mg1 counts that element's sites, in the structure's order.", "The formation energy is relative to double hcp La, hcp Mg and fcc Ag.", "Our list of phases has no other structure of this formula, so none was compared."], "structure": {"cell": {"a": 6.24, "b": 17.025, "c": 7.928}, "sites": [["La", "8f", 0, 0.1067, 0.4111], ["Mg", "4a", 0, 0, 0], ["Mg", "8e", 0.25, 0.2704, 0.25], ["Ag", "8e", 0.25, 0.4368, 0.25], ["Ag", "8f", 0, 0.1718, 0.0197]], "relaxed_in": "r²SCAN", "before_relaxation": {"source": "a calculated one from the Alexandria database", "space_group": "Cmce", "cell": {"a": 6.22, "b": 16.92, "c": 8.121}, "sites": [["La", "8f", 0, 0.1074, 0.4101], ["Mg", "4a", 0, 0, 0], ["Mg", "8e", 0.25, 0.2733, 0.25], ["Ag", "8e", 0.25, 0.4403, 0.25], ["Ag", "8f", 0, 0.1751, 0.0257]]}}, "values": {"formation_energy_eV_per_atom": -0.205, "energy_above_hull_meV_per_atom": 62, "cohesive_energy_eV_per_atom": 2.92, "band_gap_eV": 0.0, "states_at_fermi_level_per_eV_per_atom": 0.71, "unenhanced_sommerfeld_coefficient_mJ_per_K2_per_mol_of_atoms": 1.68, "density_g_per_cm3": 6.17, "volume_Å3_per_atom": 23.4, "magnetic_order": "none", "dimensions_of_bonding": 3, "is_polar": false, "nearest_neighbours_Å": {"Mg–Ag": 2.74, "La–Ag": 3.19}, "neighbours": {"La": "8 Ag at 3.19 to 3.87 Å, 7 Mg at 3.44 to 3.75 Å and 3 La (1 at 3.90 and 2 at 4.03 Å)", "Mg1": "6 Ag (4 at 2.74 and 2 at 2.93 Å) and 6 La (4 at 3.68 and 2 at 3.73 Å) [icosahedron]", "Mg2": "5 Ag (2 at 2.82, 1 at 2.83 and 2 at 2.93 Å), 2 Mg at 3.12 Å and 4 La (2 at 3.44 and 2 at 3.75 Å)", "Ag1": "3 Mg (2 at 2.74 and 1 at 2.83 Å), 4 Ag (2 at 3.12 and 2 at 3.23 Å) and 4 La (2 at 3.19 and 2 at 3.53 Å)", "Ag2": "5 Mg (2 at 2.82 and 3 at 2.93 Å), 2 Ag at 3.23 Å and 4 La (1 at 3.30, 2 at 3.36 and 1 at 3.87 Å)"}, "lowest_mixture_of_other_formulas": [{"formula": "LaMg2Ag4", "space_group": "I4/mmm", "share_of_atoms": 0.518, "formation_energy_eV_per_atom": -0.273, "structure_is_from": "OQMD"}, {"formula": "LaMgAg", "space_group": "P-62m", "share_of_atoms": 0.333, "formation_energy_eV_per_atom": -0.268, "structure_is_from": "the Materials Project"}, {"formula": "LaMg2Ag", "space_group": "Cmcm", "share_of_atoms": 0.148, "formation_energy_eV_per_atom": -0.238, "structure_is_from": "OQMD"}], "energy_above_that_mixture_meV_per_atom": 62}, "notes_on_the_results": {"notes": ["No lower state came from starting with parallel or opposed spins."]}, "run_times": {"relaxation_and_ground_state": ["The learned potential PET-MAD, first guess at the structure, which DFT may not use (18 atoms): 13 s on 4 vCPUs (AMD EPYC).", "r²SCAN single point, 2 runs (18 atoms): 26 s (24 k-points, spin-polarised) and 30 s (72 k-points, light settings) on 4 vCPUs (Intel Xeon).", "r²SCAN single point, 9 runs: from 7 s (18 atoms, 72 k-points, spin-polarised, light settings) to 51 s (36 atoms, 36 k-points, spin-polarised, light settings) on 16 vCPUs, summing to 4.0 min.", "r²SCAN relaxation (18 atoms, 96 k-points, 7 steps): 12 s on 16 vCPUs (AMD EPYC).", "r²SCAN single point with band energies (18 atoms, 120 k-points, bands at 115 k-points): 15 s on 16 vCPUs (AMD EPYC).", "Together these used 76 vCPU-minutes."]}}